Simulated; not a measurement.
{"formula": "AgSbAsO6", "space_group": "C2/c", "property": "surface energy and band edges", "of": {"face": "(1 1 -2)", "termination": "O, with O at 0.98 Å and O at 1.20 Å beneath it as cut"}, "method": {"name": "r²SCAN on a slab", "program": "dft"}, "notes": ["The cut isn't flat, but goes round some atoms.", "The cut breaks 9.2 Ag–O (2.17 to 2.64 Å) and 6.1 Sb–O (1.96 to 2.00 Å) bonds per nm², for the two new faces together.", "The slab is bare and stoichiometric. A learned potential (PET-OMat) chose its cut and starting positions, from which r²SCAN relaxed it, with its middle held.", "The values leave out spin–orbit coupling.", "The remaining notes are on the crystal's structure and ground state.", "r²SCAN can choose the wrong magnetic order, or give one to a crystal that really has none."], "caution": "Some of these results are doubtful; see the notes after them.", "structure": {"cell": {"a": 5.004, "b": 8.95, "c": 9.625, "beta": 92.28}, "sites": [["Ag", "4a", 0, 0, 0], ["Sb", "4e", 0, 0.3023, 0.25], ["As", "4e", 0, 0.6346, 0.25], ["O", "8f", 0.1413, 0.4793, 0.3564], ["O", "8f", 0.1788, 0.2282, 0.8565], ["O", "8f", 0.2055, 0.1496, 0.3625]], "relaxed_in": "r²SCAN", "starting_structure": "a calculated one from the Alexandria database", "slab": {"atoms": 216, "thickness_A": 19.7, "surface_cell": {"a": 10.25, "b": 12.78, "gamma": 88.1}}}, "values": {"surface_energy_J_per_m2": null, "ionisation_energy_eV": null, "electron_affinity_eV": null}, "ground_state": {"method": "r²SCAN", "program": "dft", "energy_above_hull_meV_per_atom": 33, "magnetic_order": "antiferromagnetic"}, "notes_on_the_results": {"notes": ["The slab, or the cell that it's set against, may not have kept the crystal's state of spins and orbitals, since the slab has under a quarter of that cell's gap. So its figures are unreliable, and none is given as a value.", "The remaining notes are on the crystal's structure and ground state.", "The crystal's relaxation began in space group P-31c with 18 atoms in the primitive cell, and didn't keep that symmetry.", "Against the structure on which the magnetic orders were first compared, the lowest one's relaxation strains the crystal by up to 2.6% and shifts atoms by up to 0.34 Å.", "Without a U, the gap in r²SCAN of a compound with moments on an open d shell can be several times too narrow."], "on_the_method": {"known_error": "None applies, since it gives no value."}}, "run_times": {"this_property": ["The learned potential PET-OMat, first guess at the structure, which DFT may not use (36 atoms): 14 s on 4 vCPUs (AMD EPYC).", "The learned potential PET-OMat, screening and relaxations of candidate slabs, 6 runs: from 7 s (at most 96 atoms) to 12 min (at most 200 atoms, 10 faces) on 16 vCPUs, summing to 25 min.", "r²SCAN relaxation in a fixed cell, 10 runs (spin-polarised, cell with vacuum): from 2.9 min (144 atoms, 6 k-points, 7 steps) to 25 min (216 atoms, 6 k-points, 7 steps) on 16 vCPUs, summing to 2.1 h.", "r²SCAN relaxation in a fixed cell (216 atoms, 12 k-points, spin-polarised, cell with vacuum, 6 steps): 7.2 min on 32 vCPUs (AMD EPYC).", "r²SCAN single point, 12 runs (spin-polarised): from 46 s (36 atoms, 99 k-points) to 16 min (216 atoms, 6 k-points, cell with vacuum) on 16 vCPUs, summing to 78 min.", "r²SCAN single point (216 atoms, 30 k-points, spin-polarised, cell with vacuum): 22 min on 32 vCPUs (Intel Xeon).", "HSE06 single point with band energies (18 atoms, 32 k-points, bands at 6 k-points, spin-polarised): 61 s on 16 vCPUs (AMD EPYC).", "r²SCAN single point with band energies (18 atoms, 32 k-points, bands at 1 k-point, spin-polarised): 26 s on 4 vCPUs (Intel Xeon).", "r²SCAN single point with band energies, 3 runs (spin-polarised): from 13 s (18 atoms, 108 k-points, bands at 1 k-point) to 22 min (216 atoms, 9 k-points, bands at 14 k-points, cell with vacuum) on 16 vCPUs (Intel Xeon), summing to 45 min.", "HSE06 single point (72 atoms, 12 k-points, spin-polarised, cell with vacuum): 15 min on 32 vCPUs (Intel Xeon).", "Together these used 97 vCPU-hours.", "These runs were for 4 cuts of its faces together."]}}